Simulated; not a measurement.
{"formula": "Sc2Mg2Ag2CdTl", "space_group": "P-4m2", "property": "Bader charges", "method": {"name": "r²SCAN, with Bader's analysis of the density", "program": "our DFT code", "known_error": "In our tests on over 100 crystals, our DFT code's and VASP's mean charges of an element differed by 0.01 e in the median, and by about 0.3 e at most, in perchlorates, where our DFT code's match a calculation with all the electrons."}, "notes": ["Sites are numbered by element in the order of the structure's list, and are given only where an element's atoms differ by 0.05 e or more.", "A Bader charge is not an oxidation state: in a salt it's usually smaller, and in an alloy it also counts how the atoms share the space.", "Our own script averages the atoms' charges, and gives any maximum of the density on a bond between two like atoms of a non-metal or metalloid to those atoms.", "Electrons between the atoms, as in an electride, count as an atom's unless the density has a maximum there.", "The values leave out spin–orbit coupling."], "structure": {"cell": {"a": 4.855, "c": 6.85}, "sites": [["Sc", "2g", 0, 0.5, 0.2491], ["Mg", "2g", 0, 0.5, 0.7569], ["Ag", "1a", 0, 0, 0], ["Ag", "1c", 0.5, 0.5, 0.5], ["Cd", "1b", 0.5, 0.5, 0], ["Tl", "1d", 0, 0, 0.5]], "relaxed_in": "r²SCAN", "starting_structure": "a calculated one from the Open Quantum Materials Database"}, "values": {"mean_charges_e": {"Sc": 1.47, "Mg": 1.53, "Ag": -1.46, "Cd": -1.48, "Tl": -1.61}, "charges_of_unlike_sites_e": {"Ag1": -1.54, "Ag2": -1.39}, "mean_basin_volumes_Å3": {"Sc": 12.5, "Mg": 6.6, "Ag": 29.2, "Cd": 31.0, "Tl": 33.8}}, "ground_state": {"method": "r²SCAN", "program": "our DFT code", "energy_above_hull_meV_per_atom": 2, "magnetic_order": "none"}, "run_times": {"this_property": ["Our DFT code, r²SCAN single point with Bader charges (8 atoms, 500 k-points): 15 s on 4 vCPUs (AMD EPYC)."]}}